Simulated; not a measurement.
{"formula": "TiCoPd", "space_group": "C2/m", "property": "relaxed structure and formation energy", "method": {"name": "r²SCAN", "program": "dft", "known_error": "On magnetic metals in our tests, it missed measured formation enthalpies by 0.08 eV per atom and volumes by 2% on average. Its competing phases and elements may have used any of our builds. Put on one zero, their energies agreed within 0.13 meV per atom in nine of ten, but about one magnetic run in fifty ended in another state."}, "notes": ["A learned potential took the relaxation's first steps, and DFT finished it. No distortion of lower symmetry was looked for, except any that an order of spins or orbitals brings, so the crystal may be unstable against one.", "The hull is built from a list of measured and predicted phases of these elements, in the same method. Most of those were relaxed by a learned potential and then loosely by DFT, which in a few left the potential's cell as it was.", "In our tests the cohesive energies of 22 transition metals missed by 0.4 eV per atom on average, and a compound carries its elements' errors in proportion.", "The states at the Fermi level are averaged over about 0.1 eV.", "The formation energy is relative to ω-Ti (lower in r²SCAN than its usual form), ferromagnetic fcc Co (lower in r²SCAN than its usual form) and fcc Pd (ferromagnetic in r²SCAN, unlike the real metal; the moments lower that metal by about 10 meV per Pd atom).", "Our list of phases has no other structure of this formula, so none was compared.", "r²SCAN puts the magnetic metals Cr, Fe and Co too low in energy beside many of their compounds, so one that has been made can seem unstable, most of all where that element is among its competing phases. In our tests, the formation energies of CoSb, Co₂P, Zr₂Co, HfCo₂, FeGe, FeSi and Cr₃Si lay about 0.1 to 0.2 eV per atom above measured ones, but those of Pt's alloys with Cr or Fe (CrPt₃, FePt, FePt₃ and Fe₃Pt) lay about as far below.", "r²SCAN can give a metal moments that are too large, or that the real one lacks, and can choose the wrong order."], "values": {"formation_energy_eV_per_atom": -0.423, "energy_above_hull_meV_per_atom": 51, "cohesive_energy_eV_per_atom": 4.93, "band_gap_eV": 0.0, "states_at_fermi_level_per_eV_per_atom": 0.67, "unenhanced_sommerfeld_coefficient_mJ_per_K2_per_mol_of_atoms": 1.57, "density_g_per_cm3": 8.5, "volume_Å3_per_atom": 13.89, "magnetic_order": "antiferromagnetic", "kind_of_order_is_decided_in_this_method": true, "net_moment_μB_per_formula_unit": 0.0, "dimensions_of_bonding": 3, "is_polar": false, "nearest_neighbours_Å": {"Co–Co": 2.45, "Ti–Co": 2.5, "Ti–Pd": 2.67}, "neighbours": {"Ti": "5 Co (2 at 2.50, 2 at 2.60 and 1 at 3.06 Å), 5 Pd (2 at 2.67, 1 at 2.70 and 2 at 2.75 Å) and 4 Ti (2 at 3.00, 1 at 3.04 and 1 at 3.47 Å)", "Co": "5 Co (2 at 2.45, 1 at 2.78 and 2 at 3.00 Å), 5 Ti (2 at 2.50, 2 at 2.60 and 1 at 3.06 Å) and 3 Pd (2 at 2.69 and 1 at 2.84 Å)", "Pd": "5 Ti (2 at 2.67, 1 at 2.70 and 2 at 2.75 Å), 3 Co (2 at 2.69 and 1 at 2.84 Å) and 5 Pd (2 at 2.85, 1 at 2.88 and 2 at 3.00 Å)"}, "lowest_mixture_of_other_formulas": [{"formula": "TiCo", "space_group": "Pm-3m", "share_of_atoms": 0.444, "formation_energy_eV_per_atom": -0.408, "structure_is_from": "the Materials Project"}, {"formula": "TiPd3", "space_group": "P6_3/mmc", "share_of_atoms": 0.444, "formation_energy_eV_per_atom": -0.658, "structure_is_from": "the Materials Project"}, {"formula": "Co", "share_of_atoms": 0.111}], "energy_above_that_mixture_meV_per_atom": 51}, "structure": {"cell": {"a": 9.137, "b": 3.004, "c": 6.483, "beta": 110.48}, "sites": [["Ti", "4i", 0.0172, 0, 0.2419], ["Co", "4i", 0.3397, 0, 0.9539], ["Pd", "4i", 0.3329, 0, 0.389]], "relaxed_in": "r²SCAN", "before_relaxation": {"source": "a calculated one from the Alexandria database", "space_group": "C2/m", "cell": {"a": 9.241, "b": 2.906, "c": 6.606, "beta": 109.91}, "sites": [["Ti", "4i", 0.0252, 0, 0.2405], ["Co", "4i", 0.3506, 0, 0.9722], ["Pd", "4i", 0.3321, 0, 0.3838]]}}, "run_times": {"relaxation_and_ground_state": ["The learned potential PET-OMat, first guess at the structure, which DFT may not use (6 atoms): 9 s on 4 vCPUs (AMD EPYC).", "r²SCAN single point (6 atoms, 120 k-points, spin-polarised): 19 s on 4 vCPUs (AMD EPYC).", "r²SCAN relaxation, 4 runs (spin-polarised): from 17 s (6 atoms, 480 k-points, 4 steps) to 29 s (12 atoms, 225 k-points, 7 steps) on 16 vCPUs (AMD EPYC), summing to 89 s.", "r²SCAN single point, 2 runs (6 atoms, light settings): 14 s (648 k-points) and 35 s (576 k-points, spin-polarised) on 4 vCPUs (Intel Xeon).", "r²SCAN single point, 14 runs (spin-polarised): from 10 s (6 atoms, 648 k-points, light settings) to 31 s (6 atoms, 1,152 k-points) on 16 vCPUs (AMD EPYC), summing to 4.1 min.", "r²SCAN single point with band energies (12 atoms, 576 k-points, bands at 416 k-points, spin-polarised): 52 s on 16 vCPUs (AMD EPYC).", "Together these used 1.8 vCPU-hours."]}}